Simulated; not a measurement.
{"formula": "Y4Te3Se4", "space_group": "C2/m", "property": "Seebeck coefficient against doping and temperature", "of": {"carriers": "holes"}, "method": {"name": "Boltzmann equation at a constant relaxation time, on r²SCAN's bands with spin–orbit coupling and without rVV10", "program": "The DFT code and BoltzTraP2 26.3.1", "known_error": "In our only tests with gaps over 1 eV in r²SCAN, on three oxides and TiCoSb, whose gaps reach 2.2 eV, it fell short of all 14 measured coefficients, typically by a third."}, "notes": ["BoltzTraP2 interpolated the bands from 542 k-points that symmetry leaves distinct, and misses further points near the edges by about 1 meV.", "Each mass is that of one parabolic band with as many holes and the same conductivity or Seebeck coefficient.", "The values without an axis are for grains of all orientations side by side. In so low a symmetry the axes are the conductivity's principal ones, which are found anew at each doping and temperature.", "While one sign of carrier conducts, the coefficient depends on how the relaxation time changes with energy, and not on its length. The second set of values has scattering in proportion to the density of states, which in doped crystals missed measurements by more, nearly always falling short, and sometimes had the wrong sign.", "The highest power factor is sought among the dopings of 10¹⁷ to 10²¹ per cm³ that give the coefficient the carriers' own sign, and leave the Fermi level within 0.5 eV of the gap.", "Doping only moves the Fermi level in the static crystal's bands, which is crude at 10²¹ per cm³. Phonon drag and polarons are left out, and whether the crystal can be so doped or so heated isn't calculated.", "The remaining notes are on the crystal's structure and ground state.", "The gap in r²SCAN+rVV10 is typically 20 to 30% too narrow, by our tests."], "structure": {"cell": {"a": 6.974, "b": 13.938, "c": 6.957, "beta": 105.62}, "sites": [["Y", "8j", 0.2404, 0.3425, 0.744], ["Te", "2a", 0, 0, 0], ["Te", "4i", 0.376, 0, 0.6265], ["Se", "4g", 0, 0.2899, 0], ["Se", "4h", 0, 0.2047, 0.5]], "relaxed_in": "r²SCAN+rVV10", "starting_structure": "a calculated one, made by putting other elements into a structure from the Materials Project or the Crystallography Open Database and relaxing it with the learned potential PET-OMat"}, "values": {"net_doping_per_cm3": [1e+18, 1e+19, 1e+20, 1e+21], "seebeck_coefficient_microvolt_per_K": {"300 K": [588, 392, 211, 79], "600 K": [696, 498, 303, 119], "900 K": [736, 542, 344, 150]}, "seebeck_coefficient_with_scattering_by_density_of_states_microvolt_per_K": {"300 K": [492, 296, 117, -3], "600 K": [609, 411, 218, 52], "900 K": [668, 476, 279, 98]}, "seebeck_coefficient_by_axis_microvolt_per_K": {"best conducting": {"300 K": [574, 378, 195, 64], "600 K": [681, 483, 288, 108], "900 K": [726, 528, 331, 138]}, "second": {"300 K": [598, 402, 221, 90], "600 K": [704, 506, 310, 125], "900 K": [743, 546, 348, 153]}, "third": {"300 K": [628, 433, 256, 96], "600 K": [725, 527, 330, 135], "900 K": [747, 567, 369, 174]}}, "conductivity_over_relaxation_time_1e18_per_ohm_m_s": {"300 K": [0.032, 0.31, 2.9, 19], "600 K": [0.018, 0.18, 1.8, 13], "900 K": [0.012, 0.12, 1.2, 9.8]}, "conductivity_over_relaxation_time_by_axis_1e18_per_ohm_m_s": {"best conducting": {"300 K": [0.056, 0.55, 5.0, 26], "600 K": [0.029, 0.28, 2.7, 18], "900 K": [0.018, 0.18, 1.7, 13]}, "second": {"300 K": [0.026, 0.26, 2.5, 18], "600 K": [0.017, 0.17, 1.6, 13], "900 K": [0.012, 0.12, 1.1, 9.4]}, "third": {"300 K": [0.013, 0.13, 1.3, 12], "600 K": [0.01, 0.1, 1.0, 8.4], "900 K": [0.0078, 0.077, 0.76, 6.6]}}, "undoped_seebeck_coefficient_microvolt_per_K": {"900 K": -440}, "undoped_seebeck_coefficient_with_scattering_by_density_of_states_microvolt_per_K": {"900 K": -530}, "undoped_seebeck_coefficient_by_axis_microvolt_per_K": {"best conducting": {"900 K": -852}, "second": {"900 K": 723}, "third": {"900 K": 493}}, "undoped_conductivity_over_relaxation_time_1e18_per_ohm_m_s": {"900 K": 0.0013}, "undoped_conductivity_over_relaxation_time_by_axis_1e18_per_ohm_m_s": {"best conducting": {"900 K": 0.0028}, "second": {"900 K": 0.00063}, "third": {"900 K": 0.00045}}, "undoped_carriers_of_each_sign_per_cm3": {"900 K": 3e+16}, "fermi_level_below_the_valence_band_top_eV": {"300 K": [-0.11, -0.05, 0.02, 0.12], "600 K": [-0.3, -0.18, -0.06, 0.09], "900 K": [-0.51, -0.33, -0.15, 0.04]}, "conductivity_mass_in_electron_masses": {"300 K": [0.89, 0.9, 0.97, 1.5], "600 K": [1.5, 1.5, 1.6, 2.1], "900 K": [2.3, 2.3, 2.3, 2.9]}, "seebeck_mass_in_electron_masses": {"300 K": [2.1, 2.1, 2.3, 2.8], "600 K": [2.4, 2.4, 2.4, 2.2], "900 K": [2.3, 2.3, 2.2, 2.0]}, "highest_power_factor_over_relaxation_time_1e10_W_per_m_K2_s": {"300 K": 16, "600 K": 23, "900 K": 24}, "doping_at_that_power_factor_per_cm3": {"300 K": 4e+20, "600 K": 4e+20, "900 K": 6e+20}, "seebeck_coefficient_at_that_power_factor_microvolt_per_K": {"300 K": 134, "600 K": 185, "900 K": 192}, "gap_of_these_bands_eV": 1.53}, "ground_state": {"method": "r²SCAN+rVV10", "program": "dft", "energy_above_hull_meV_per_atom": 11, "magnetic_order": "none"}, "notes_on_the_results": {"notes": ["The bands have a gap of 1.53 eV, against a gap of 1.61 eV without spin–orbit coupling.", "Within 0.3 eV of their top, the valence bands have maxima at a point near k = (0.33, 0, −0.38) (2 valleys), at Γ (one valley, 0.03 eV lower), at the zone-boundary point k = (0.5, 0.5, 0) (2 valleys, 0.07 eV lower), at the zone-boundary point k = (0, 1, 0) (one valley, 0.09 eV lower) and further off at other points. Here k is in the reciprocal axes of the conventional cell. Valleys with a barrier of under 15 meV between them count as one.", "The undoped values hang on the gap, and the coefficient above all on the assumption that electrons and holes have the same relaxation time. At 900 K they hold only for a perfect crystal, since a real one's defects can outnumber so few carriers. At 300 and 600 K the gap is too wide for the sums to give them."]}, "run_times": {"this_property": ["r²SCAN single point, 2 runs (11 atoms): 11 s (36 k-points) and 25 s (135 k-points) on 4 vCPUs (AMD EPYC).", "r²SCAN single point with band energies, 2 runs (11 atoms, 36 k-points): 9 s (bands at 76 k-points) and 10 s (bands at 81 k-points) on 16 vCPUs (AMD EPYC).", "r²SCAN single point with band energies (11 atoms, 36 k-points, bands at 50 k-points): 25 s on 4 vCPUs (AMD EPYC).", "r²SCAN+SOC single point with band energies, 5 runs (11 atoms, 36 k-points): from 22 s (bands at 46 k-points) to 98 s (bands at 132 k-points) on 16 vCPUs, summing to 4.5 min.", "BoltzTraP2, band interpolation and Boltzmann transport (11 atoms, 9 bands, 542 irreducible k-points): 5 s on 4 vCPUs (AMD EPYC).", "BoltzTraP2, band interpolation and search for valleys (11 atoms, 9 bands, 542 irreducible k-points): 3 s on 4 vCPUs (AMD EPYC).", "Together these used 82 vCPU-minutes."]}}